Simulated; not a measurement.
{"formula": "CuCoS2", "space_group": "R-3m", "property": "refractive index and optical absorption", "method": {"name": "r²SCAN by independent particles, moved to HSE06's gap, without excitons, local fields, phonons or spin–orbit coupling", "program": "dft"}, "notes": ["The onsets share the error of HSE06's gap. In our tests on eight compounds of Cr, Fe, Co or Ni without moments, HSE06's gap was always wider than the measured one, by 0.5 to 2.3 eV, about as much as it lay above plain r²SCAN's.", "Coordinates of k are in the reciprocal axes of the conventional cell.", "The remaining notes are on the crystal's structure and ground state.", "r²SCAN puts Cu's and Ag's filled d levels too high, so such a compound's gap is typically 0.6 to 1.1 eV too narrow, and can close."], "caution": "Some of these results are doubtful; see the notes after them.", "structure": {"cell": {"a": 3.357, "c": 19.747}, "sites": [["Cu", "3a", 0, 0, 0], ["Co", "3b", 0, 0, 0.5], ["S", "6c", 0, 0, 0.1083]], "relaxed_in": "r²SCAN", "starting_structure": "a calculated one from the Alexandria database"}, "values": {"refractive_index_at_long_wavelengths": 3.15, "electronic_permittivity": 9.91, "refractive_index_at_589_nm": 3.67, "refractive_index_at_589_nm_by_polarisation": {"across c": 3.66, "along c": 3.67}, "birefringence_at_long_wavelengths": 0.003, "birefringence_at_589_nm": 0.009, "abbe_number": null, "onset_of_direct_absorption_at_1_per_μm_eV": 2.53, "onset_above_band_gap_eV": 1.2, "onset_of_direct_absorption_at_10_per_μm_eV": 2.59, "direct_absorption_at_589_nm_per_μm": 0, "efficiency_of_an_ideal_solar_cell_0.5_μm_thick_by_direct_absorption_percent": 5.3}, "ground_state": {"method": "r²SCAN", "program": "dft", "energy_above_hull_meV_per_atom": 60, "magnetic_order": "none"}, "notes_on_the_results": {"notes": ["The shift to HSE06's gap, of 1.24 eV, is probably set by d or f levels. It would then be false for the other transitions, and this spectrum far from the real one.", "Every transition is moved up by 1.24 eV, which makes the least direct gap 2.53 eV, as in HSE06. The band gap in HSE06 is 1.32 eV, and without phonons nothing is absorbed between the two.", "The transition across r²SCAN's least direct gap, at a point near k = (0.03, 0.26, 0.94), is weak: its Kane energy 2|p|²/m is 0.53 eV, as a mean over polarisations (0.22 across c and 1.2 along c). No transition at that point up to 3.0 eV higher has a mean Kane energy of 1 eV. But absorption is strong just above that gap, so the transition across the least direct gap doesn't describe the edge.", "Up to 10 eV, the mean ε₂, smoothed by 0.1 eV, has peaks of 17 at 3.6 eV, 8.5 at 6.2 eV and 5.0 at 8.8 eV.", "The mean index rises by 1.0179 from 656 to 486 nm, for an Abbe number of 2.6, which doesn't count, since the crystal absorbs at or near those wavelengths.", "Sunlight (AM1.5G) offers 35.4 mA/cm² above the band gap of 1.32 eV, of which a film 500 nm thick on a mirror, with no reflection at its front, absorbs 5.9 by direct transitions. With only the radiative loss of a perfect absorber with that gap, a film's efficiency would be 5.3%. With so indirect a gap a real film also absorbs with a phonon's help, as silicon does, and could be far more efficient.", "Spin–orbit coupling, which is left out, narrows the band gap by 0.05 eV, and may move the onsets by as much.", "If this gap lies between the filled and the empty d levels of Co, HSE06 may overstate it, since in pyrite it sets such levels over 1 eV farther apart than GW does (Zhang and Jiang, 2021, Front. Chem. 9, 747972). The onsets would then be too high, and the index too low."], "on_the_method": {"known_error": "In our test on pyrite, in which so large a shift was set by d levels, this method put the edge of absorption over 1 eV too high."}}, "run_times": {"this_property": ["HSE06 single point with band energies (4 atoms, 256 k-points, bands at 3 k-points): 13 s on 16 vCPUs (AMD EPYC).", "r²SCAN single point with independent-particle optics (4 atoms, 578 k-points, 289-point k-mesh for the optics, 43 bands, k·p interpolation between the k-points): 22 s on 4 vCPUs (AMD EPYC).", "r²SCAN single point with independent-particle optics (4 atoms, 578 k-points, 1 k-point for the optics, 12 empty bands): 10 s on 4 vCPUs (AMD EPYC).", "Together these used 5.6 vCPU-minutes."]}}